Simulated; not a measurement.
{"formula": "Rb4PdAs2S8", "space_group": "P-1", "property": "band gap", "method": {"name": "HSE06, without phonons or spin–orbit coupling, but for the values that name the coupling", "program": "dft", "known_error": "In our tests on nine compounds of Pd, Pt or Ir without moments, none an oxide, fluoride or chloride, HSE06 missed the measured gap by 0.3 eV on average, either way."}, "notes": ["Coordinates of k are in the reciprocal axes of the conventional cell."], "values": {"band_gap_eV": 2.84, "gap_type": "indirect, but nearly direct", "valence_top_at": "Γ", "conduction_bottom_at": "zone-boundary point k = (0.5, 0, 0)", "least_direct_gap_eV": 2.87, "least_direct_gap_at": "zone-boundary point k = (0.5, 0, 0)", "band_gap_with_spin_orbit_eV": 2.84}, "structure": {"cell": {"a": 6.644, "b": 7.07, "c": 9.283, "alpha": 88, "beta": 78.1, "gamma": 83.79}, "sites": [["Rb", "2i", 0.2665, 0.7804, 0.5077], ["Rb", "2i", 0.3047, 0.3216, 0.1287], ["Pd", "1a", 0, 0, 0], ["As", "2i", 0.1619, 0.2752, 0.7329], ["S", "2i", 0.1507, 0.8112, 0.1712], ["S", "2i", 0.2305, 0.2671, 0.4972], ["S", "2i", 0.2147, 0.5386, 0.8155], ["S", "2i", 0.3171, 0.0305, 0.8377]], "relaxed_in": "r²SCAN+rVV10", "starting_structure": "a guess, made by putting other elements into another crystal's structure, and relaxing or resizing it with learned potentials"}, "ground_state": {"method": "r²SCAN+rVV10", "program": "dft", "energy_above_hull_meV_per_atom": 0, "band_gap_eV": 1.91, "magnetic_order": "none"}, "notes_on_the_results": {"notes": ["Spin–orbit coupling doesn't change the gap in r²SCAN on this structure, and so is taken not to change HSE06's."]}, "run_times": {"this_property": ["HSE06 single point with band energies (15 atoms, 30 k-points, bands at 9 k-points): 24 s on 32 vCPUs (Intel Xeon).", "r²SCAN single point (15 atoms, 24 k-points): 20 s on 4 vCPUs (Intel Xeon).", "r²SCAN single point (15 atoms, 96 k-points): 12 s on 16 vCPUs (Intel Xeon).", "r²SCAN single point with band energies, 2 runs (15 atoms, 24 k-points): 8 s (bands at 114 k-points) and 11 s (bands at 33 k-points) on 16 vCPUs.", "r²SCAN single point with band energies (15 atoms, 24 k-points, bands at 15 k-points): 18 s on 4 vCPUs (Intel Xeon).", "r²SCAN+SOC single point with band energies (15 atoms, 24 k-points, with a search for the band edges over many further k-points): 17 s on 16 vCPUs (Intel Xeon).", "Together these used 28 vCPU-minutes.", "Of these, the runs added for a study of the band edges with spin–orbit coupling (methods run: r²SCAN, r²SCAN+SOC) used 15 vCPU-minutes.", "A calculation may also rest on runs that weren't added for it."]}}